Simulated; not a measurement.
{"formula": "Y3BS6", "space_group": "Cmc2_1", "property": "electric field gradients and quadrupole couplings", "method": {"name": "r²SCAN", "program": "dft", "known_error": "In our tests on 74 crystals, 83 quadrupole couplings of various elements lay typically 10% from the measured ones, and within 25% four times in five, though small ones can be far off."}, "notes": ["The gradients are for atoms at rest. Vzz is the tensor's principal value of largest size. A coupling is the size of eQVzz/h, for the isotope's tabulated quadrupole moment Q (Stone, IAEA, INDC(NDS)-0833, 2021). A site's number counts its element's sites in the structure's order.", "The remaining notes are on the crystal's structure and ground state.", "The gap in r²SCAN is typically 20 to 30% too narrow, by our tests."], "caution": "Some of these results are doubtful; see the notes after them.", "structure": {"cell": {"a": 10.594, "b": 13.019, "c": 6.249}, "sites": [["Y", "4a", 0, 0.101, 0], ["Y", "8b", 0.1829, 0.3983, 0.0941], ["B", "4a", 0, 0.3039, 0.6433], ["S", "4a", 0, 0.292, 0.3317], ["S", "4a", 0, 0.4454, 0.7577], ["S", "8b", 0.1484, 0.2426, 0.7783], ["S", "8b", 0.1623, 0.0304, 0.2979]], "relaxed_in": "r²SCAN", "starting_structure": "a calculated one from the Alexandria database"}, "values": {"sites": {"Y1": {"Vzz_1e21_V_per_m2": 5.65, "asymmetry": 0.27}, "Y2": {"Vzz_1e21_V_per_m2": -5.58, "asymmetry": 0.82}, "B": {"Vzz_1e21_V_per_m2": -0.114, "asymmetry": 0.87, "Vzz_axis": "along a", "isotope": "11B", "quadrupole_coupling_size_MHz": 0.112, "highest_NQR_line_MHz": 0.062}, "S1": {"Vzz_1e21_V_per_m2": 11.7, "asymmetry": 0.02, "isotope": "33S", "quadrupole_coupling_size_MHz": 19.7, "highest_NQR_line_MHz": 9.83}, "S2": {"Vzz_1e21_V_per_m2": 8.07, "asymmetry": 0.16, "isotope": "33S", "quadrupole_coupling_size_MHz": 13.5, "highest_NQR_line_MHz": 6.8}, "S3": {"Vzz_1e21_V_per_m2": 9.84, "asymmetry": 0.37, "isotope": "33S", "quadrupole_coupling_size_MHz": 16.5, "highest_NQR_line_MHz": 8.44}, "S4": {"Vzz_1e21_V_per_m2": -1.84, "asymmetry": 0.69, "isotope": "33S", "quadrupole_coupling_size_MHz": 3.09, "highest_NQR_line_MHz": 1.66}}}, "ground_state": {"method": "r²SCAN", "program": "dft", "energy_above_hull_meV_per_atom": 49, "magnetic_order": "none"}, "notes_on_the_results": {"notes": ["By Löwdin's projections, B's p orbital along the axis of Vzz holds 0.75 electrons, and the two across it 0.75 each on average. These counts move charge from anions to cations, so they compare only between sites with like neighbours, and to about 0.03 electron. In our tests an imbalance of under 0.2 electron followed the gradient poorly.", "Where the asymmetry is near 1, Vzz's sign and axis say little."]}, "run_times": {"this_property": ["r²SCAN single point with electric field gradients (20 atoms, 90 k-points): 27 s on 4 vCPUs (AMD EPYC).", "r²SCAN single point (20 atoms, 90 k-points): 43 s on 4 vCPUs (AMD EPYC).", "Together these used 4.7 vCPU-minutes."]}}